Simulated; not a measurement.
{"formula": "AlF3", "space_group": "R-3c", "property": "a calculation that gave no result", "of": {"calculation": "a search for hops in a learned potential", "settings": {"ion": "Al", "by": "vacancy"}}, "method": {"name": "a search for hops in a learned potential, for the crystal as relaxed in r²SCAN", "program": "UPET 0.3.1, and the DFT code"}, "notes": ["The remaining notes are on the crystal's structure and ground state.", "The gap of a halide in r²SCAN is typically 25 to 35% too narrow, by our tests."], "structure": {"cell": {"a": 4.883, "c": 12.482}, "sites": [["Al", "6b", 0, 0, 0], ["F", "18e", 0.4134, 0, 0.25]], "relaxed_in": "r²SCAN", "starting_structure": "a measured one from the Crystallography Open Database"}, "ground_state": {"method": "r²SCAN", "program": "dft", "energy_above_hull_meV_per_atom": 0, "magnetic_order": "none"}, "notes_on_the_results": {"notes": ["No barrier is given for Al by vacancies, since the search in the learned potential failed to reach the saddle of a hop that may decide the barrier, and a second search, in PET-OMat, gave no sound path either. So DFT had no sound path to calculate. The search ran in the learned potential PET-MAD, in a supercell of 64 atoms that repeats every 9.8 Å, with the crystal's lattice held. The vacancy and its saddles were then relaxed again in a cell of 256 atoms (14.0 Å), whose energies are given. The potential has no notion of charge. Energies are counted from the vacancy's lowest form. The lowest hops are one of 4.88 Å along a, with its saddle at 3.39 eV in the smaller cell; one of 5.03 Å along ⟨−1 1 1⟩, at 4.23 eV in the smaller cell. A saddle that is given only for the smaller cell couldn't be followed into the larger. Of 3 candidate hops, 2 were followed to a saddle. As the potential relaxes them, without DFT, the hops that it followed to a saddle cross the crystal in the ab plane at 3.39 eV, which is at best an upper limit. That figure doesn't count as a value. Halfway along, and roughly relaxed by the potential in the smaller cell, one hop whose saddle wasn't reached lies at 1.19 eV. The search broke down there, so that is no result. Every barrier, place, length and energy here, but the perfect crystal's, comes from structures that the learned potential relaxed and DFT didn't. Fixed settings of the search for hops, unless a run says otherwise: BFGS relaxes the defect's forms to 0.015 eV/Å or for 150 steps, whichever comes first. A band starts with 5 to 9 images between its ends, and has springs of 1 eV/Å² and the improved tangent. FIRE moves it to 0.3 eV/Å or for 25 steps, and then, with its top image climbing and looser limits for the others, to 0.04 eV/Å or for 80 steps. A band that passes a resting place is split there. A top image that hasn't settled is then moved on its own, by BFGS. A hop is given up if its ends relax to other places, if over 0.12 eV/Å is left on its top image, or if an atom jumps over 2.2 Å between images. In a larger cell BFGS relaxes each form and saddle to 0.01 eV/Å or for 110 steps, with a saddle kept from moving along its band. Any band still running 120 minutes into the search is stopped, and so is any relaxation at 180 minutes. Within one search, any second potential only recalculates the energies, with no atom moved, and its figures aren't given here."]}, "run_times": {"this_calculation": ["The learned potential PET-MAD, relaxations and nudged elastic bands for a vacancy's hops (63 atoms, at least 2 paths, minima and saddles relaxed again with 255 atoms): 20 min on 16 vCPUs (AMD EPYC).", "The learned potential PET-OMat, relaxations and nudged elastic bands for a vacancy's hops (63 atoms, at least 2 paths, minima and saddles relaxed again with 255 atoms): 17 min on 16 vCPUs (AMD EPYC).", "Together these used 9.7 vCPU-hours."]}}